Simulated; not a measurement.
{"formula": "Tl3NpSb3S8", "space_group": "R-3m", "property": "effective masses", "method": {"name": "r²SCAN+rVV10 without spin–orbit coupling or phonons, as the bare bands' conductivity masses, averaged over each edge's carriers at 300 K", "program": "The DFT code and BoltzTraP2 26.3.1", "known_error": "We have no test on magnets or on f bands, whose masses depend strongly on the functional."}, "notes": ["A carrier's mass is the harmonic mean over directions.", "The distance to the next band is the least at one k-point, among the states within 0.1 eV of the edge.", "The masses are averaged over magnetic domains.", "The moments are held in their order, which a real crystal may have lost at 300 K. Another order, even of nearly the same energy, can halve or double a heavy mass.", "In reality an actinide's 5f bands are much changed by spin–orbit coupling and by correlation, which are left out, so the figures for any edge that is made of them are only a rough guide.", "The remaining notes are on the crystal's structure and ground state.", "A partly filled 5f shell has several states in r²SCAN, and a calculation can end in one that is up to 0.1 eV per atom above the lowest, with another gap and another ranking of the magnetic orders.", "The ground state's moments on neptunium are the spins alone, without the orbital moments that spin–orbit coupling brings. The real moments on neptunium, and their order, may be quite different, or they may vanish.", "r²SCAN puts the filled 5f levels of neptunium too high and the empty ones too low, so the real gap may be much wider than r²SCAN's.", "With spin–orbit coupling a gap in r²SCAN+rVV10 is usually too narrow, so it needn't be nearer the real one than the gap without.", "r²SCAN+rVV10 can choose the wrong magnetic order, or give one to a crystal that really has none."], "caution": "The crystal's structure or ground state is in some doubt; see the notes after the results.", "values": {"electron_mass_mₑ": 0.21, "electron_masses_by_direction_mₑ": {"in the ab plane": 0.21, "along c": 0.22}, "electron_density_of_states_mass_mₑ": 0.2, "effective_density_of_conduction_states_at_300_K_per_cm3": 2.2e+18, "distance_to_the_next_conduction_band_of_its_spin_eV": 0.41, "hole_mass_mₑ": 0.42, "hole_masses_by_direction_mₑ": {"in the ab plane": 0.4, "along c": 0.46}, "hole_density_of_states_mass_mₑ": 0.53, "effective_density_of_valence_states_at_300_K_per_cm3": 9.6e+18, "distance_to_the_next_valence_band_of_its_spin_eV": 0.08}, "structure": {"cell": {"a": 7.982, "c": 22.105}, "sites": [["Tl", "9d", 0.5, 0, 0.5], ["Np", "3a", 0, 0, 0], ["Sb", "9e", 0.5, 0, 0], ["S", "6c", 0, 0, 0.2644], ["S", "18h", 0.1637, 0.8363, 0.0668]], "relaxed_in": "r²SCAN+rVV10", "starting_structure": "a calculated one from the Alexandria database"}, "ground_state": {"method": "r²SCAN+rVV10", "program": "dft", "energy_above_hull_meV_per_atom": 42, "magnetic_order": "antiferromagnetic", "kind_of_order_is_decided_in_this_method": false}, "notes_on_the_results": {"notes": ["The magnetic cell is twice as large as the crystal's primitive cell. That folds the bands, so the next band can be the same one, brought from another wavevector.", "The remaining notes are on the crystal's structure and ground state.", "The ground state's band edges weren't searched for again with spin–orbit coupling, so its gap with that may be too wide.", "Its orders lie further apart than couplings of spins could put them, mostly by their fillings of the 5f orbitals, so the order is in doubt."]}, "run_times": {"this_property": ["r²SCAN+rVV10 single point with band energies, 3 runs (30 atoms, 60 k-points, bands at 25 k-points, spin-polarised): 2.4 to 3.1 min each on 16 vCPUs (Intel Xeon), summing to 8.6 min.", "r²SCAN+rVV10 single point with band energies, 6 runs (30 atoms, 60 k-points, spin-polarised): from 4.9 min (bands at 152 k-points) to 8.3 min (bands at 320 k-points) on 32 vCPUs (Intel Xeon), summing to 41 min.", "BoltzTraP2, band interpolation and Boltzmann transport (30 atoms, 14 bands, 603 irreducible k-points): 13 s on 4 vCPUs (Intel Xeon).", "Together these used 24 vCPU-hours."]}}